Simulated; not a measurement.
{"title": "SiH₂* → Si* + H₂(g), bridging neighbouring atoms of two dimers in one row (Ge and Ge) on otherwise H-covered Ge(001)-2×1", "sort": "elimination from an adsorbed fragment", "process": "epitaxy on Ge from the vapour, or its doping, pretreatment or contamination", "equation": "SiH₂* → Si* + H₂(g)", "surface": "H-covered Ge(001)-2×1: rows of dimers, eight to a cell. Each dangling bond bears H, except at the reacting site. The site is neighbouring atoms of two dimers in one row (Ge and Ge), which the group bridges. In the equation, * marks a group on the surface.", "series": [{"series": "elimination from an adsorbed fragment, as the crystal changes (reaction: SiH₂* → Si* + H₂(g); face: (001)-2×1; cover of the other sites: H; site: neighbouring atoms of two dimers in one row, bridged)", "what_changes": "the crystal", "here": "Ge, bridging neighbouring atoms of two dimers in one row (Ge and Ge)"}, {"series": "elimination from an adsorbed fragment, as the site changes (reaction: SiH₂* → Si* + H₂(g); crystal: Ge; face: (001)-2×1; cover of the other sites: H)", "what_changes": "the site", "here": "bridging neighbouring atoms of two dimers in one row (Ge and Ge)"}, {"series": "elimination from an adsorbed fragment, as the cover of the other sites changes (reaction: SiH₂* → Si* + H₂(g); crystal: Ge; face: (001)-2×1; bridging neighbouring atoms of two dimers in one row (Ge and Ge))", "what_changes": "the cover of the other sites", "here": "H"}, {"series": "elimination from an adsorbed fragment, as the reaction changes (crystal: Ge; face: (001)-2×1; cover of the other sites: H; bridging neighbouring atoms of two dimers in one row (Ge and Ge))", "what_changes": "the reaction", "here": "SiH₂* → Si* + H₂(g)"}], "method": {"slab": "The slab has 7 atomic layers, and was built at the bulk's r²SCAN+rVV10 lattice constants. Its lowest two layers are held, as is the underside's ending of H. The top's reconstruction and cover were chosen, and weren't tested against others. For this record DFT relaxed all but the 64 held atoms of the slab's 161 (Ge₁₁₂SiH₄₈), in a periodic cell of 16.00 by 16.00 Å at 90° (2.56 nm²) that is 27.5 Å high.", "dft": "Plane-wave PAW DFT in our DFT code, with a cutoff of 510 eV (around which the plane waves fade out), the single k-point (0.25, 0.25), Gaussian smearing of 0.02 eV and a dipole correction. Each gas is one molecule in a box, at the same cutoff. Structures were converged on r²SCAN+rVV10's own forces, to 0.03 eV/Å unless a doubt says otherwise, by our optimiser, in which a learned potential only chooses the next point. Each energy is then a single point with a search for lower electronic states, magnetic ones included. The values in HSE06-D3(BJ), rev-vdW-DF2, RPBE and ωB97M-V are such single points on r²SCAN+rVV10's structures, and not those methods' own minima or saddles. RPBE has no dispersion term, so can put a state that dispersion binds, as it does a large adsorbed molecule, far too high.", "search": "Paths were searched with the potential PET-MAD (PET-MAD-S 1.6, learned from r²SCAN without spin), with D3(BJ) added. From 2 choices of reacting atoms it relaxed 102 poses with the bonds half made, tried to climb from 8 of them to saddles, and drove the bonds from 10 other starts, and found 17 paths, repeats included. 4 of the lowest paths were then tried in DFT. The record gives one that runs downhill from the gas if there is one, and otherwise the lowest, preferring those without side reactions. Each saddle has a negative curvature in DFT, and was followed down on both sides. A lower path, or another reaction altogether, may exist.", "clusters": "A value “on a cluster” is the slab's in ωB97M-V, plus the named method's less ωB97M-V's on H12Ge5Si, which is cut from each structure around the reacting atoms, with H on its 10 cut bonds. A gas is its own cluster. Those runs are our DFT code's, all-electron and scalar-relativistic, with the functionals in x2c-TZVPPall with added diffuse functions, and with no counterpoise correction. CCSD(T) is on restricted Hartree–Fock orbitals, with a frozen core and frozen natural orbitals, in x2c-TZVPPall, and MP2 adds the step to x2c-QZVPPall with diffuse functions, without extrapolating. Whatever the cluster leaves out, such as most of a molecule's binding by dispersion, stays the hybrid's. As a test of the cut, the change from r²SCAN+rVV10 to ωB97M-V in the barrier differs by 0.02 eV between cluster and slab, or 1% of that value.", "zero_point_terms": "They are harmonic, from the vibrations of 5 atoms at and around the reacting bonds, with all the others held. Each is for r²SCAN+rVV10's own states, and needn't suit a method whose value is between others. "}, "known_errors": ["This sort of step hasn't been checked against measurements. Where 17 of our saddles' energies from the gas were set against experiments, mostly for small molecules on silicon and metals, r²SCAN+rVV10 was off by 0.38 eV on average (70% of their mean size), and too low in 16. On the same structures the error was 0.30 eV (55%) in rev-vdW-DF2, 0.28 eV (51%) in RPBE.", "In 94 random steps of this kind, a second search with two to four times the tries found a path more than 0.1 eV lower, or one with no barrier, in 6, where barriers averaged 1.0 eV. Six slower ones hadn't ended, and neither search can find a mechanism that wasn't among its routes.", "On our structures, mostly of non-metals, VASP's single points repeated 133 of r²SCAN+rVV10's barriers to 0.008 eV on average (1% of their mean size), and 159 reaction energies to 0.012 eV (1%). A finer k-mesh moved such values by under 0.01 eV on average (under 1%), and by 0.17 eV at most.", "Energies are electronic ones, extrapolated to no smearing, with no zero-point, thermal or entropy terms and no spin–orbit coupling. They hold for this slab and coverage, and the slab's size wasn't varied for this case."], "reacting_bonds": {"site_and_mechanism": "the group's H leaves with one of its own H atoms", "bonds_to_form": ["H161–H160"], "bonds_to_break": ["Si159–H161", "Si159–H160"]}, "outcome": "One saddle was found on the path.", "values": [{"quantity": "barrier", "definition": "The energy of the saddle less that of the surface before the step.", "eV": {"r²SCAN+rVV10": 1.96, "CCSD(T) on a cluster": 2.14, "HSE06-D3(BJ)": 1.99, "rev-vdW-DF2": 1.84, "RPBE": 1.86, "ωB97M-V": 2.1}, "agreement": "The slab's 4 methods with dispersion span 0.26 eV, or 13% of r²SCAN+rVV10's value.", "zero_point_term_to_add_eV": {"r²SCAN+rVV10": -0.12}}, {"quantity": "reverse barrier", "definition": "The energy of the saddle less that of the path's end.", "eV": {"r²SCAN+rVV10": 0.72, "CCSD(T) on a cluster": 0.85, "HSE06-D3(BJ)": 0.76, "rev-vdW-DF2": 0.82, "RPBE": 0.86, "ωB97M-V": 0.75}, "agreement": "The slab's 4 methods with dispersion span 0.10 eV, or 14% of r²SCAN+rVV10's value.", "zero_point_term_to_add_eV": {"r²SCAN+rVV10": -0.01}}, {"quantity": "reaction energy", "definition": "The energy of the products apart less that of the surface before the step. It's negative where the step releases energy. The surface after was relaxed from this path's end, and may not be in its lowest form.", "eV": {"r²SCAN+rVV10": 1.26, "CCSD(T) on a cluster": 1.31, "HSE06-D3(BJ)": 1.27, "rev-vdW-DF2": 1.04, "RPBE": 0.99, "ωB97M-V": 1.38}, "agreement": "The slab's 4 methods with dispersion agree on the sign, and span 0.34 eV, or 27% of r²SCAN+rVV10's value. RPBE, without dispersion, has the same sign as r²SCAN+rVV10.", "zero_point_term_to_add_eV": {"r²SCAN+rVV10": -0.15}}, {"quantity": "reaction energy before anything leaves", "definition": "The energy of the path's end less that of the surface before the step.", "eV": {"r²SCAN+rVV10": 1.25, "CCSD(T) on a cluster": 1.29, "HSE06-D3(BJ)": 1.23, "rev-vdW-DF2": 1.02, "RPBE": 1.0, "ωB97M-V": 1.35}, "agreement": "The slab's 4 methods with dispersion agree on the sign, and span 0.33 eV, or 26% of r²SCAN+rVV10's value. RPBE, without dispersion, has the same sign as r²SCAN+rVV10.", "zero_point_term_to_add_eV": {"r²SCAN+rVV10": -0.11}}, {"quantity": "desorption energy of what leaves", "definition": "The energy of the products apart less that of the path's end. It includes the surface's relaxation afterwards, and no barrier to it was searched for.", "eV": {"r²SCAN+rVV10": 0.01, "CCSD(T) on a cluster": 0.02, "HSE06-D3(BJ)": 0.04, "rev-vdW-DF2": 0.02, "RPBE": -0.01, "ωB97M-V": 0.03}, "agreement": "The slab's 4 methods with dispersion agree on the sign, and span 0.03 eV.", "zero_point_term_to_add_eV": {"r²SCAN+rVV10": -0.04}}], "rate_constants": {"about": "log₁₀ of rates in s⁻¹ over one saddle at one site, by harmonic transition-state theory. Each takes its method's energies, and r²SCAN+rVV10's quantum vibrations of the atoms that the zero-point terms cover, with those under 50 cm⁻¹ raised to that. The spread is that of the methods with dispersion. It isn't the whole error, since tunnelling, other paths, anharmonic motion and the other atoms' entropy are left out. None is given where a barrier is too low for the theory, or from a molecule that the method binds by under 3kT. They haven't been checked against measurements, and aren't rates of growth or etching.", "tables": [{"of": "From the surface before the step over the saddle.", "rates": [{"celsius": 300, "log10_per_second": {"r²SCAN+rVV10": -3.0, "CCSD(T) on a cluster": -4.5, "HSE06-D3(BJ)": -3.3, "rev-vdW-DF2": -1.9, "RPBE": -2.1, "ωB97M-V": -4.2}, "spread_in_decades": 2.6}, {"celsius": 400, "log10_per_second": {"r²SCAN+rVV10": -0.5, "CCSD(T) on a cluster": -1.8, "HSE06-D3(BJ)": -0.7, "rev-vdW-DF2": 0.4, "RPBE": 0.2, "ωB97M-V": -1.5}, "spread_in_decades": 2.2}, {"celsius": 500, "log10_per_second": {"r²SCAN+rVV10": 1.3, "CCSD(T) on a cluster": 0.2, "HSE06-D3(BJ)": 1.1, "rev-vdW-DF2": 2.2, "RPBE": 2.0, "ωB97M-V": 0.5}, "spread_in_decades": 2.0}]}]}, "states": {"about": "All of these are r²SCAN+rVV10's, unless a key names another method. An atom's number is its place in the cell, and a bonded neighbour is any atom within about 1.3 times the sum of the covalent radii, which at a saddle can be a mere contact. Energies count from the surface before the step, with any arriving gas far away. An imaginary wavenumber is from DFT's curvature along a direction that the optimiser's model gave, so its size is a lower limit. Stiff vibrations are the harmonic ones above 1300 cm⁻¹, of the atoms around the reacting bonds alone. Bader's charges are left out where their basins were doubtful, and on a slab with covalent bonds between like atoms, where their signs can mislead. Löwdin's are on another scale, and are too positive by the electrons that their orbitals miss, as their mean shows. A slab's gap and edges are those of the whole thin slab at its k-points, surface states and underside included, so they aren't the material's own. Those points omit Γ, so they can overstate even the slab's gap, and serve only to compare states. Where a molecule has no bound empty level, its LUMO is a state of its box. The dipole is the whole cell's, and is positive where its positive end is on top.", "in_order": [{"state": "the surface before the step", "is": "a minimum", "energy_eV": 0.0, "lengths_Å": {"H161–H160": 2.42, "Si159–H161": 1.49, "Si159–H160": 1.49}, "stiff_vibrations_per_cm": [2152, 2174], "bonded_neighbours_Å": {"Si159": "H161 1.49, H160 1.49, Ge11 2.45, Ge15 2.45", "H160": "Si159 1.49", "H161": "Si159 1.49"}, "loewdin_charges_e": {"Si159": 0.38, "H160": -0.06, "H161": -0.06, "mean of all atoms": 0.03}, "gap_eV": {"r²SCAN+rVV10": 1.58, "HSE06-D3(BJ)": 1.97}, "band_edges_from_the_vacuum_eV": {"r²SCAN+rVV10": {"highest_filled": -5.1, "lowest_empty": -3.52}, "HSE06-D3(BJ)": {"highest_filled": -5.27, "lowest_empty": -3.3}}, "dipole_e_Å": 0.21}, {"state": "the path's start", "is": "a minimum", "energy_eV": 0.0, "lengths_Å": {"H161–H160": 2.42, "Si159–H161": 1.49, "Si159–H160": 1.49}}, {"state": "the saddle", "is": "a saddle", "energy_eV": 1.96, "lengths_Å": {"H161–H160": 1.06, "Si159–H161": 1.64, "Si159–H160": 1.59}, "angles_deg": {"Si159–H161–H160": 68, "Si159–H160–H161": 74}, "imaginary_wavenumber_per_cm": 956, "stiff_vibrations_per_cm": [1727, 1843], "bonded_neighbours_Å": {"Si159": "H160 1.59, H161 1.64, Ge15 2.50, Ge11 2.50", "H160": "Si159 1.59", "H161": "Si159 1.64"}, "loewdin_charges_e": {"Si159": 0.06, "H160": 0.07, "H161": 0.12, "mean of all atoms": 0.03}, "gap_eV": {"r²SCAN+rVV10": 1.5, "HSE06-D3(BJ)": 1.88}, "dipole_e_Å": 0.26}, {"state": "the path's end", "is": "a minimum", "energy_eV": 1.25, "lengths_Å": {"H161–H160": 0.74, "Si159–H161": 3.29, "Si159–H160": 3.42}, "stiff_vibrations_per_cm": [4409], "bonded_neighbours_Å": {"Si159": "Ge15 2.44, Ge11 2.44, Ge27 2.51", "H160": "H161 0.74", "H161": "H160 0.74"}, "loewdin_charges_e": {"Si159": 0.08, "H160": 0.04, "H161": 0.04, "mean of all atoms": 0.03}, "gap_eV": {"r²SCAN+rVV10": 1.41, "HSE06-D3(BJ)": 1.8}, "dipole_e_Å": 0.14, "other_bonds_since_the_reactants": "Ge27–Si159 formed"}, {"state": "the surface after the step", "is": "a minimum", "bonded_neighbours_Å": {"Si159": "Ge15 2.44, Ge11 2.44, Ge27 2.50"}, "loewdin_charges_e": {"Si159": 0.07, "mean of all atoms": 0.03}, "gap_eV": {"r²SCAN+rVV10": 1.4, "HSE06-D3(BJ)": 1.78}, "band_edges_from_the_vacuum_eV": {"r²SCAN+rVV10": {"highest_filled": -5.05, "lowest_empty": -3.66}, "HSE06-D3(BJ)": {"highest_filled": -5.22, "lowest_empty": -3.44}}, "dipole_e_Å": 0.12, "other_bonds_since_the_reactants": "Ge27–Si159 formed"}, {"state": "the leaving gas", "is": "a molecule of H₂", "lengths_Å": {"H161–H160": 0.74}, "stiff_vibrations_per_cm": [4431], "bonded_neighbours_Å": {"H160": "H161 0.74", "H161": "H160 0.74"}, "loewdin_charges_e": {"H160": 0.04, "H161": 0.04, "mean of all atoms": 0.04}, "homo_lumo_gap_eV": {"r²SCAN+rVV10": 10.91, "HSE06-D3(BJ)": 11.49}}]}, "structures": {"about": "Positions in Å of the reacting groups and the atoms that hold them, with the vacuum along +z. The slab is periodic in its plane, so two bonded atoms may be printed a cell apart. The minima and saddles are r²SCAN+rVV10's.", "the path's start": "Ge11 8.74 8.24 15.36; Ge15 8.74 11.76 15.36; Ge27 8.20 10.00 13.74; Si159 8.02 10.00 16.91; H160 6.53 10.00 16.90; H161 8.48 10.00 18.33", "the saddle": "Ge11 8.74 8.25 15.35; Ge15 8.74 11.75 15.35; Ge27 8.20 10.00 13.73; Si159 7.86 10.00 16.89; H160 8.73 10.00 18.22; H161 9.41 10.00 17.41", "the path's end": "Ge11 8.79 8.15 15.45; Ge15 8.79 11.85 15.45; Ge27 8.09 10.00 13.82; Si159 7.41 10.00 16.23; H160 7.77 10.05 19.64; H161 8.45 10.11 19.35"}, "run_times": ["relaxations with the learned potential PET-MAD and D3(BJ) (161 atoms): 64 s on 8 vCPUs (AMD EPYC).", "search for the step's paths with the learned potential PET-MAD and D3(BJ) (161 atoms): 1,353 s on 16 vCPUs (AMD EPYC).", "r²SCAN+rVV10 relaxation in our DFT code, with the learned potential PET-MAD choosing the steps, 2 runs (159 to 161 atoms): 102 to 238 s each on 16 vCPUs (AMD EPYC).", "r²SCAN+rVV10 single point in our DFT code, with a search for lower electronic states, 6 runs (159 to 161 atoms): 241 to 2,189 s each on 16 vCPUs (AMD EPYC, Intel Xeon).", "r²SCAN+rVV10 search for saddles and their ends in our DFT code, with the learned potential PET-MAD choosing the steps (161 atoms): 5,472 s on 16 vCPUs (AMD EPYC).", "r²SCAN+rVV10 relaxation of a molecule in our DFT code, with the learned potential PET-MAD choosing the steps (2 atoms): 21 s on 8 vCPUs (AMD EPYC).", "r²SCAN+rVV10 single point of a molecule in our DFT code, with a search for lower electronic states (2 atoms): 40 s on 8 vCPUs (Intel Xeon).", "rev-vdW-DF2 single point of a molecule in our DFT code, with a search for lower electronic states (2 atoms): 11 s on 8 vCPUs (AMD EPYC).", "RPBE single point of a molecule in our DFT code, with a search for lower electronic states (2 atoms): 16 s on 8 vCPUs (Intel Xeon).", "HSE06-D3(BJ) single point of a molecule in our DFT code, with a search for lower electronic states (2 atoms): 31 s on 8 vCPUs (Intel Xeon).", "ωB97M-V single point of a molecule in our DFT code, with a search for lower electronic states (2 atoms): 29 s on 8 vCPUs (AMD EPYC).", "rev-vdW-DF2 single point in our DFT code, with a search for lower electronic states (161 atoms): 240 s on 16 vCPUs (Intel Xeon).", "RPBE single point in our DFT code, with a search for lower electronic states (161 atoms): 149 s on 16 vCPUs (AMD EPYC).", "HSE06-D3(BJ) single point in our DFT code, with a search for lower electronic states (161 atoms): 36 s on one H200.", "ωB97M-V single point in our DFT code, with a search for lower electronic states (161 atoms): 121 s on one H200.", "rev-vdW-DF2 single points on 3 structures in our DFT code, with a search for lower electronic states (161 atoms): 474 s on 16 vCPUs (AMD EPYC).", "RPBE single points on 3 structures in our DFT code, with a search for lower electronic states (161 atoms): 583 s on 16 vCPUs (AMD EPYC).", "HSE06-D3(BJ) single points on 3 structures in our DFT code, with a search for lower electronic states (161 atoms): 108 s on one H200.", "ωB97M-V single points on 3 structures in our DFT code, with a search for lower electronic states (161 atoms): 357 s on one H200.", "r²SCAN+rVV10 force constants by finite differences in our DFT code, 4 runs (159 to 161 atoms): 513 to 1,414 s each on 16 vCPUs (AMD EPYC, Intel Xeon).", "r²SCAN+rVV10 force constants by finite differences in our DFT code (2 atoms): 62 s on 8 vCPUs (Intel Xeon).", "single points of a molecule or a capped cluster in HSE06-D3(BJ), ωB97M-V, r²SCAN+rVV10, in a triple-zeta basis, in our DFT code, 5 runs (2 to 18 atoms): 3 to 62 s each on 8 vCPUs (AMD EPYC, Intel Xeon).", "CCSD(T) of a molecule or a capped cluster in a triple-zeta basis, with MP2 in a quadruple-zeta one, in our DFT code, 4 runs (16 to 18 atoms): 42 to 102 s each on 32 vCPUs (AMD EPYC, Intel Xeon).", "CCSD(T) of a molecule or a capped cluster in a triple-zeta basis, with MP2 in a quadruple-zeta one, in our DFT code (2 atoms): 3 s on 8 vCPUs (AMD EPYC)."]}